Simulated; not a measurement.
{"formula": "NiO", "space_group": "Fm-3m", "property": "sound speeds, the Debye temperature, and rough estimates of the thermal conductivity", "method": {"name": "Christoffel's equation for sound, starting from the crystal as relaxed in PBE", "program": "dft", "run_in": "PBE", "by_quantity": ["Debye temperature, longitudinal speed of sound, transverse speed of sound: PBE, from the elastic constants"], "in_general": "The elastic constants, from strained cells in the ground state's own method, give the speeds and the Debye temperature. Cahill's model gives the conductivity of a glass, and Slack's formula a rough one for the crystal, with no scattering calculated and the anharmonicity guessed from Poisson's ratio. In our test on 51 measured crystals, with r²SCAN's elastic constants, Slack's was typically off by a factor of 2.6, either way. The ground state's own program gives the stresses. Our own scripts fit the elastic constants to them, and apply the published formulas."}, "structure": {"cell": {"a": 4.192}, "sites": [["Ni", "4a", 0, 0, 0], ["O", "4b", 0.5, 0.5, 0.5]], "relaxed_in": "PBE", "starting_structure": "a measured one from the Crystallography Open Database"}, "values": {"longitudinal_sound_speed_of_a_polycrystal_in_km/s": 6.6, "shear_sound_speed_of_a_polycrystal_in_km/s": 3.33, "Debye_mean_of_the_sound_speeds_in_km/s": 3.7, "highest_sound_speed_in_any_direction_in_km/s": 7.08, "lowest_sound_speed_in_any_direction_in_km/s": 2.93, "acoustic_impedance_of_a_polycrystal_in_MRayl": 44.4, "Debye_temperature_from_the_elastic_constants_in_K": 525, "least_lattice_thermal_conductivity_at_300_K_by_Cahill's_model_in_W/(m_K)": 1.34, "lattice_thermal_conductivity_at_300_K_by_Slack's_formula_in_W/(m_K)": 18.7}, "notes_on_the_results": {"notes": ["Sound, from the elastic constants by the DFT code's PBE: in a polycrystal 6.60 km/s lengthwise and 3.33 in shear, from a bulk modulus of 194 GPa, a shear modulus of 74.5 GPa and a density of 6.73 g/cm³. Its acoustic impedance is 44.4 MRayl.", "The three waves' speeds in km/s are 7.08, 2.93 and 2.93 along a. Over all directions they range from 2.93 to 7.08.", "Debye temperature: 525 K, from a mean speed of 3.70 km/s, which is over the single crystal's directions and weights the slowest waves most.", "Cahill's model gives 1.34 W/(m K) at 300 K for the conductivity that its lattice would have as a glass, which is roughly the least that it could have.", "Slack's formula gives 19 W/(m K) at 300 K, for 2 atoms in the primitive cell and a Grüneisen parameter of 1.97, which is only guessed from Poisson's ratio, 0.33. No scattering of phonons was calculated."]}, "run_times": {"this_calculation": ["PBE relaxation in a fixed cell for the elastic constants, 4 runs (4 atoms, 1,372 k-points, spin-polarised, 1 step): 4 to 11 s each on 16 vCPUs (Intel Xeon), summing to 30 s.", "PBE relaxation in a fixed cell for the elastic constants (4 atoms, 1,372 k-points, spin-polarised, 1 step): 14 s on 4 vCPUs (Intel Xeon).", "Together these used 8.9 vCPU-minutes."]}}